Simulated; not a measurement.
{"formula": "MoO3", "space_group": "Pc", "property": "Seebeck coefficient against doping and temperature", "of": {"carriers": "holes"}, "method": {"name": "Boltzmann equation at a constant relaxation time, on r²SCAN's bands with spin–orbit coupling", "program": "The DFT code and BoltzTraP2 26.3.1", "known_error": "In our only tests with gaps over 1 eV in r²SCAN, on three oxides and TiCoSb, whose gaps reach 2.2 eV, it fell short of all 14 measured coefficients, typically by a third."}, "notes": ["BoltzTraP2 interpolated the bands from 639 k-points that symmetry leaves distinct, and misses further points near the edges by about 3 meV.", "Each mass is that of one parabolic band with as many holes and the same conductivity or Seebeck coefficient.", "The values without an axis are for grains of all orientations side by side. In so low a symmetry the axes are the conductivity's principal ones, which are found anew at each doping and temperature.", "While one sign of carrier conducts, the coefficient depends on how the relaxation time changes with energy, and not on its length. The second set of values has scattering in proportion to the density of states, which in doped crystals missed measurements by more, nearly always falling short, and sometimes had the wrong sign.", "Doping only moves the Fermi level in the static crystal's bands, which is crude at 10²¹ per cm³. Phonon drag and polarons are left out, and whether the crystal can be so doped or so heated isn't calculated.", "The remaining notes are on the crystal's structure and ground state.", "The gap in r²SCAN is typically 20 to 30% too narrow, by our tests."], "caution": "Some of these results are doubtful; see the notes after them.", "structure": {"cell": {"a": 5.341, "b": 5.375, "c": 9.215, "beta": 124.83}, "sites": [["Mo", "2a", 0, 0.2418, 0], ["Mo", "2a", 0.4997, 0.2448, 0.4857], ["O", "2a", 0.2611, 0.4668, 0.4858], ["O", "2a", 0.3242, 0.0316, 0.9849], ["O", "2a", 0.3841, 0.2579, 0.264], ["O", "2a", 0.7641, 0.2426, 0.7688], ["O", "2a", 0.8202, 0.4669, 0.0487], ["O", "2a", 0.8862, 0.0355, 0.5488]], "relaxed_in": "r²SCAN", "starting_structure": "a calculated one from the Materials Project"}, "values": {"net_doping_per_cm3": [1e+18, 1e+19, 1e+20, 1e+21], "seebeck_coefficient_microvolt_per_K": {"300 K": [715, 518, 329, 173], "600 K": [832, 634, 436, 244], "900 K": [870, 672, 474, 276]}, "seebeck_coefficient_with_scattering_by_density_of_states_microvolt_per_K": {"300 K": [582, 385, 199, 96], "600 K": [745, 547, 353, 190], "900 K": [821, 623, 426, 241]}, "seebeck_coefficient_by_axis_microvolt_per_K": {"best conducting": {"300 K": [695, 498, 308, 155], "600 K": [816, 618, 420, 232], "900 K": [859, 661, 463, 267]}, "second": {"300 K": [722, 524, 337, 181], "600 K": [837, 639, 442, 248], "900 K": [874, 675, 477, 279]}, "third": {"300 K": [747, 550, 359, 189], "600 K": [847, 649, 451, 255], "900 K": [880, 682, 483, 285]}}, "conductivity_over_relaxation_time_1e18_per_ohm_m_s": {"300 K": [0.01, 0.1, 1.0, 9.8], "600 K": [0.0099, 0.099, 0.99, 9.9], "900 K": [0.0097, 0.098, 0.97, 9.7]}, "conductivity_over_relaxation_time_by_axis_1e18_per_ohm_m_s": {"best conducting": {"300 K": [0.014, 0.14, 1.4, 12], "600 K": [0.012, 0.12, 1.2, 11], "900 K": [0.011, 0.11, 1.1, 11]}, "second": {"300 K": [0.0096, 0.095, 0.95, 9.5], "600 K": [0.0098, 0.098, 0.98, 9.9], "900 K": [0.0098, 0.098, 0.98, 9.8]}, "third": {"300 K": [0.0071, 0.072, 0.73, 8.0], "600 K": [0.0084, 0.084, 0.84, 8.7], "900 K": [0.0087, 0.087, 0.87, 8.8]}}, "fermi_level_below_the_valence_band_top_eV": {"300 K": [-0.13, -0.07, -0.01, 0.07], "600 K": [-0.34, -0.22, -0.1, 0.03], "900 K": [-0.58, -0.4, -0.22, -0.03]}, "conductivity_mass_in_electron_masses": {"300 K": [2.7, 2.7, 2.8, 2.9], "600 K": [2.8, 2.8, 2.8, 2.8], "900 K": [2.9, 2.9, 2.9, 2.9]}, "seebeck_mass_in_electron_masses": {"300 K": [5.6, 5.6, 6.0, 7.5], "600 K": [6.9, 6.9, 6.9, 7.0], "900 K": [6.2, 6.2, 6.2, 6.0]}, "highest_power_factor_over_relaxation_time_1e10_W_per_m_K2_s": {"300 K": 29, "600 K": 59, "900 K": 74}, "doping_at_that_power_factor_per_cm3": {"300 K": 1e+21, "600 K": 1e+21, "900 K": 1e+21}, "seebeck_coefficient_at_that_power_factor_microvolt_per_K": {"300 K": 173, "600 K": 244, "900 K": 276}, "gap_of_these_bands_eV": 2.55}, "ground_state": {"method": "r²SCAN", "program": "dft", "energy_above_hull_meV_per_atom": 15, "magnetic_order": "none"}, "notes_on_the_results": {"notes": ["The bands have a gap of 2.55 eV, against a gap of 2.60 eV without spin–orbit coupling.", "Within 0.3 eV of their top, the valence bands have maxima at Γ (one valley), at Γ (one valley, 0.06 eV lower), at the zone-boundary point k = (0.5, 0.5, −0.5) (one valley, 0.08 eV lower), at Γ (one valley, 0.13 eV lower) and further off at other points. Here k is in the reciprocal axes of the conventional cell. Valleys with a barrier of under 15 meV between them count as one.", "The highest power factor is sought among the dopings of 10¹⁷ to 10²¹ per cm³ that give the coefficient the carriers' own sign, and leave the Fermi level within 0.5 eV of the gap. At 300, 600 and 900 K it is still rising at one of those limits.", "The remaining notes are on the crystal's structure and ground state.", "The crystal's relaxation began in space group P1 with 16 atoms in the primitive cell, and ended within 0.03 Å of the higher symmetry of space group Pc.", "The crystal lies 15 meV per atom above another structure of this formula, one from the Materials Project in space group P2_1/c."]}, "run_times": {"this_property": ["r²SCAN+SOC single point with band energies, 5 runs (16 atoms, 48 k-points): from 53 s (bands at 98 k-points) to 83 s (bands at 155 k-points) on 16 vCPUs (AMD EPYC), summing to 5.2 min.", "BoltzTraP2, band interpolation and Boltzmann transport (16 atoms, 38 bands, 639 irreducible k-points): 22 s on 4 vCPUs (AMD EPYC).", "BoltzTraP2, band interpolation and search for valleys (16 atoms, 38 bands, 639 irreducible k-points): 11 s on 4 vCPUs (AMD EPYC).", "Together these used 85 vCPU-minutes."]}}